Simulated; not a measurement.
{"series": "Ions by the loss of I from BFₙI, in the gas", "what_changes": "the number of F ligands, n", "about": "These values are gathered from the members' own records, and the series may have further members that aren't given here. A pair of members is compared in the methods that have both. The methods disagree on it if two put it in opposite orders, each by more than any stated margin, and it's otherwise too close to tell if one is within that margin. Signs are counted likewise. A percentage is null where the mean size is within the margin. Agreement between methods doesn't show that they're right.", "quantities": [{"quantity": "the threshold at 0 K of dissociative attachment, with the electron on what is lost, in eV", "methods_and_checks": ["A threshold is the least energy that an electron has to bring for the parts at rest, with no barrier or resonance calculated, and a negative one means that the step gives out energy. Single points in PySCF, in a triple-zeta basis with diffuse functions (quadruple zeta for CCSD(T)), on ωB97X-D3(BJ) structures, with a shared spin–orbit shift and, unless the value is vertical, zero-point energy. A member may never have been made. Each ion has the lowest form that any start reached. Other isomers weren't searched for, and may lie lower. Thresholds of attachment aren't checked against measurements."], "members": [{"member": "e⁻ + BI → B + I⁻", "ωB97M-V": 0.43, "PBE0-D3(BJ)": 0.51, "r²SCAN-D4": 0.47, "B2GP-PLYP-D3(BJ)": 0.4, "CCSD(T)": 0.41}, {"member": "e⁻ + BFI → BF + I⁻", "ωB97M-V": -1.84, "PBE0-D3(BJ)": -1.35, "r²SCAN-D4": -1.26, "B2GP-PLYP-D3(BJ)": -1.59, "CCSD(T)": -1.84}, {"member": "e⁻ + BF2I → BF2 + I⁻", "ωB97M-V": 0.6, "PBE0-D3(BJ)": 0.54, "r²SCAN-D4": 0.43, "B2GP-PLYP-D3(BJ)": 0.54, "CCSD(T)": 0.54}], "agreement": {"margin": 0.05, "all methods": {"on_each_member's_sign": {"agree": 3, "disagree": 0}, "on_each_pair's_order": {"agree": 2, "disagree": 0, "too_close_to_tell": 1}}, "PBE0-D3(BJ) against ωB97M-V": {"on_each_member's_sign": {"agree": 3, "disagree": 0}, "on_each_pair's_order": {"agree": 2, "disagree": 0, "too_close_to_tell": 1}, "mean_difference": 0.17, "mean_absolute_difference_as_percent_of_the_mean_size": 22.0, "mean_absolute_difference_in_changes_between_members_as_percent_of_their_mean_size": 22.5}, "r²SCAN-D4 against ωB97M-V": {"on_each_member's_sign": {"agree": 3, "disagree": 0}, "on_each_pair's_order": {"agree": 2, "disagree": 0, "too_close_to_tell": 1}, "mean_difference": 0.15, "mean_absolute_difference_as_percent_of_the_mean_size": 27.5, "mean_absolute_difference_in_changes_between_members_as_percent_of_their_mean_size": 30.7}, "B2GP-PLYP-D3(BJ) against ωB97M-V": {"on_each_member's_sign": {"agree": 3, "disagree": 0}, "on_each_pair's_order": {"agree": 3, "disagree": 0}, "mean_difference": 0.0533, "mean_absolute_difference_as_percent_of_the_mean_size": 11.8, "mean_absolute_difference_in_changes_between_members_as_percent_of_their_mean_size": 12.7}, "CCSD(T) against ωB97M-V": {"on_each_member's_sign": {"agree": 3, "disagree": 0}, "on_each_pair's_order": {"agree": 3, "disagree": 0}, "mean_difference": -0.0267, "mean_absolute_difference_as_percent_of_the_mean_size": 2.8, "mean_absolute_difference_in_changes_between_members_as_percent_of_their_mean_size": 2.5}}}, {"quantity": "the threshold at 0 K of dissociative ionisation, in eV", "methods_and_checks": ["A threshold is the least energy that an electron has to bring for the parts at rest, with no barrier or resonance calculated, and a negative one means that the step gives out energy. Single points in PySCF, in a triple-zeta basis with diffuse functions (quadruple zeta for CCSD(T)), on ωB97X-D3(BJ) structures, with a shared spin–orbit shift and, unless the value is vertical, zero-point energy. A member may never have been made. Each ion has the lowest form that any start reached. Other isomers weren't searched for, and may lie lower. The check that follows covers only the members that are marked as within it. On 16 measured thresholds of dissociative ionisation (of halomethanes, three hydrides and three carbonyls), ωB97M-V is off by a mean of 0.25 eV (2.1%), which passes the limit of 3% that was set beforehand, as do its trends."], "members": [{"member": "e⁻ + BI → B⁺ + I + 2 e⁻", "ωB97M-V": 11.6, "PBE0-D3(BJ)": 12.12, "r²SCAN-D4": 12.24, "B2GP-PLYP-D3(BJ)": 11.77, "CCSD(T)": 11.59}, {"member": "e⁻ + BFI → BF⁺ + I + 2 e⁻", "ωB97M-V": 12.17, "PBE0-D3(BJ)": 12.46, "r²SCAN-D4": 12.43, "B2GP-PLYP-D3(BJ)": 12.21, "CCSD(T)": 12.22}], "agreement": {"margin": 0.05, "all methods": {"on_each_member's_sign": {"agree": 2, "disagree": 0}, "on_each_pair's_order": {"agree": 1, "disagree": 0}}, "PBE0-D3(BJ) against ωB97M-V": {"on_each_member's_sign": {"agree": 2, "disagree": 0}, "on_each_pair's_order": {"agree": 1, "disagree": 0}, "mean_difference": 0.405, "mean_absolute_difference_as_percent_of_the_mean_size": 3.4, "mean_absolute_difference_in_changes_between_members_as_percent_of_their_mean_size": 40.4}, "r²SCAN-D4 against ωB97M-V": {"on_each_member's_sign": {"agree": 2, "disagree": 0}, "on_each_pair's_order": {"agree": 1, "disagree": 0}, "mean_difference": 0.45, "mean_absolute_difference_as_percent_of_the_mean_size": 3.8, "mean_absolute_difference_in_changes_between_members_as_percent_of_their_mean_size": 66.7}, "B2GP-PLYP-D3(BJ) against ωB97M-V": {"on_each_member's_sign": {"agree": 2, "disagree": 0}, "on_each_pair's_order": {"agree": 1, "disagree": 0}, "mean_difference": 0.105, "mean_absolute_difference_as_percent_of_the_mean_size": 0.9, "mean_absolute_difference_in_changes_between_members_as_percent_of_their_mean_size": 22.8}, "CCSD(T) against ωB97M-V": {"on_each_member's_sign": {"agree": 2, "disagree": 0}, "on_each_pair's_order": {"agree": 1, "disagree": 0}, "mean_difference": 0.02, "mean_absolute_difference_as_percent_of_the_mean_size": 0.3, "mean_absolute_difference_in_changes_between_members_as_percent_of_their_mean_size": 10.5}}}]}